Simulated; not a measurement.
{"fragment": "Ta(NH3)I2", "formula": "TaH3NI2", "face": "ε-TaN(10-11)", "about": "Part of a network of reactions for the thermal atomic layer deposition of TaN on itself. The slab was cut from the crystal at rev-vdW-DF2's lattice (a = 5.210, c = 2.913 Å), and is 9.2 Å thick, with its lowest 58% of atoms held and N outermost. In rev-vdW-DF2 it had the lowest surface energy of 12 endings with the film's own formula, of 4 low-index faces that aren't polar, each in its smallest cell. In rev-vdW-DF2's tests of this slab with Cl, CO and an adatom, a finer k-mesh than the energies' moved an energy of adsorption by up to 0.02 eV (0.7%), a wider cell (where the site was the same) by 0.006 eV (0.3%), and more held layers by 0.03 eV (1.1%), where the percentages are of those energies' mean size. Vibrations are taken on a rigid slab, so by the reduced mass the stretch of a bond to one of its N, other than H's, can be a quarter or more too low. The film is taken to be this form of the crystal, though it may grow in another, or be amorphous.", "method": "Plane-wave PAW DFT. rev-vdW-DF2 made the structures and vibrations, from starts that learned potentials proposed, and r²SCAN+rVV10, optB88-vdW and RPBE are single points on those structures. optB88-vdW is close kin to rev-vdW-DF2, so their agreement shows little, and RPBE has no dispersion, so it binds large fragments too weakly. A star marks what is adsorbed. Each fragment is alone in its cell on a clean face, where a film that grows is crowded and rough. Energies are electronic, with no zero-point energy unless they say so. The slab is Ta48N48, with its lowest 56 atoms held, in a cell of 1.12 nm² by 25 Å, with a dipole correction. Its k-mesh is 2×2 shifted for structures and 3×3 shifted for energies, which are extrapolated from a Gaussian smearing of 0.2 eV. Each energy had a search for lower electronic states. rev-vdW-DF2's also tested for a magnet, and the other methods have spin only where it found one. Free molecules and solids were relaxed in rev-vdW-DF2 too, in cells and meshes of their own, and each method has one cutoff for them and the slab. Atoms count as bonded within 1.22 times the sum of their covalent radii plus 0.1 Å, and hollows of different stacking aren't told apart. Wavenumbers are with the slab held still, so by the reduced mass the stretch of a bond to one of its atoms is too low, by up to about half where that atom is much the lighter.", "search": "The learned potential PET-MAD relaxed 112 starts, which were made by docking it at random sites. It then tried 64 changes to the lowest. Another learned potential relaxed 144 more starts. DFT relaxed 5 of the proposed structures.", "known_errors": ["Against 9 binding energies of H, O and small molecules on Ru, Rh and Ir, derived from measurements, the mean absolute error was 0.33 eV (29% of the mean size) in rev-vdW-DF2, 0.49 (43%) in r²SCAN+rVV10, 0.33 (29%) in optB88-vdW and 0.29 (25%) in RPBE. In rev-vdW-DF2, all of them were too strong. RPBE's error is mostly that of NH₃ and two alkanes, which it binds too weakly or not at all. In rev-vdW-DF2, 7 differences between them of over 0.2 eV (0.61 on average) were 25% off, and 100% had the right sign. So rev-vdW-DF2 missed our pass mark (0.2 eV and 25%, with differences under 50% off and 85% right in sign). Trends between faces are barely tested. No measured case had a halogen, a precursor or a large ligand, or was on Mo or a compound.", "In all 26 whole reactions that were checked against tabulated enthalpies (of metal halides, carbonyls and RuO₄), all four methods put the way from the gaseous precursor to the film too far uphill, by a mean 1.6 to 1.9 eV a molecule (47% to 57% of the mean size). Their spread doesn't show this error, and how it's shared among the steps is unknown.", "A random 75 early fragments were searched again, about three times as hard and from another seed. In rev-vdW-DF2 that found a state over 0.1 eV lower (3% of a mean formation energy) in 6 of them, by at most 0.8 eV. The larger ones among them had had about 50 to 65 starts on PET-MAD, where later ones have 112."], "first_starts_that_became_something_else_on_PET-MAD": {"Ta(NH3)I* + I*": 21, "TaI2* + NH3*": 2, "Ta(NH3)* + 2 I*": 1, "Ta(NH2)I* + H* + I*": 1}, "formation_energy_eV": {"reaction": "Ta(solid) + 2 HI(g) + NH3(g) → Ta(NH3)I2* + H2(g)", "rev-vdW-DF2": -5.3, "r²SCAN+rVV10": -5.72, "optB88-vdW": -5.46, "RPBE": -3.81, "range": "1.91 eV, 38% of their mean size (0.42 eV without RPBE)", "signs": "agree"}, "in_rev-vdW-DF2": {"bonded": "Ta to 2 N and 4 Ta; I to 1 Ta; I to 2 Ta", "bonds_to_the_slab_Å": {"Ta1–N(s)": [2.02, 2.07], "Ta1–Ta(s)": [2.66, 3.13, 3.23, 3.36], "I2–Ta(s)": [2.96], "I3–Ta(s)": [3.03, 3.29]}, "own_bonds_Å": {"Ta1–I2": 2.99, "Ta1–I3": 2.88, "Ta1–N4": 2.32, "N4–H5": 1.03, "N4–H6": 1.02, "N4–H7": 1.02}, "bader_charge_e": 0.37, "bader_charges_e": {"Ta1": 1.41, "I2": -0.57, "I3": -0.54, "N4": -1.08, "H5": 0.38, "H6": 0.39, "H7": 0.38}, "work_function_eV": {"clean": 4.28, "with_it": 3.41}, "d_band_centre_of_the_bonded_atoms_when_clean_eV": 0.92, "largest_move_of_a_slab_atom_Å": 0.21, "wavenumbers_cm-1": "30 41 51 61 80 83 100 103 110 121 162 194 352 570 592 1186 1587 1601 3325 3421 3449", "poses_and_their_eV_above_it_on_the_structures_mesh": [["Ta to 2 N and 4 Ta; I to 1 Ta; I to 2 Ta", 0.0], ["Ta to 1 N and 4 Ta; I to 1 Ta (×2)", 0.26]], "structure_Å": "Ta1 0.00 0.00 0.98; I2 -2.37 1.32 2.25; I3 1.93 1.94 1.86; N4 0.17 -1.25 2.92; H5 -0.35 -2.13 2.79; H6 1.15 -1.49 3.07; H7 -0.19 -0.81 3.77; Ta(s) -1.27 -0.16 -1.35; Ta(s) 0.66 2.46 -0.85; Ta(s) 0.69 -2.74 -0.84; N(s) 0.78 0.42 -0.90; Ta(s) 2.88 -0.18 -0.48; N(s) -0.84 -1.66 0.18; Ta(s) -2.41 2.45 -0.48"}, "doubts": ["Some of these results are doubtful; see the notes after them."], "notes_on_the_results": {"doubts": ["In DFT 3 of its 5 starts didn't stay whole, and the lowest of those became Ta(NH3)I* + I*, so this minimum may be a high and short-lived one, whose energy is no guide to how strongly the face binds it."]}, "run_times": ["a search for a fragment's poses with the learned potential PET-MAD (103 atoms): 795 s on 16 vCPUs (Intel Xeon).", "relaxations with a learned potential, and not DFT (103 atoms): 35 s on one shared H100.", "rev-vdW-DF2 relaxation of a slab, 6 runs (96 to 103 atoms): 72 to 615 s each on 16 vCPUs (AMD EPYC, Intel Xeon).", "rev-vdW-DF2 single point on a slab, with a search for lower electronic states, 3 runs (96 to 103 atoms): 51 to 2,441 s each on 16 vCPUs (Intel Xeon).", "r²SCAN+rVV10 single point on a slab, with a search for lower electronic states, 2 runs (96 to 103 atoms): 514 to 657 s each on 16 vCPUs (Intel Xeon).", "optB88-vdW single point on a slab, with a search for lower electronic states, 2 runs (96 to 103 atoms): 78 to 150 s each on 16 vCPUs (AMD EPYC, Intel Xeon).", "RPBE single point on a slab, with a search for lower electronic states, 2 runs (96 to 103 atoms): 153 to 445 s each on 16 vCPUs (Intel Xeon).", "rev-vdW-DF2 force constants of an adsorbate by finite differences in the DFT code, 2 runs (103 atoms): 571 to 1,682 s each on 16 vCPUs (AMD EPYC, Intel Xeon)."]}